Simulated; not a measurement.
{"formula": "CaMg14NiO16", "space_group": "P4/mmm", "property": "refractive index and optical absorption", "method": {"name": "r²SCAN+U by independent particles, moved to HSE06's gap, without excitons, local fields, phonons or spin–orbit coupling", "program": "dft", "known_error": "We have no test on magnets, and in our tests on 54 other crystals with direct gaps over 1.2 eV, it missed the refractive index measured below the gap by 3% on average."}, "notes": ["In a magnet one shift for all transitions is crude, and those within an ion's own shell, which colour many such crystals, are missing.", "The onsets share the error of HSE06's gap. In our tests on 44 magnetic insulators of 3d metals, HSE06 missed the measured gap, mostly an edge of absorption, by 0.7 eV on average, and was usually too wide.", "The remaining notes are on the crystal's structure and ground state.", "In our tests on oxides of divalent Mn or Ni, the gap in r²SCAN with a U was mostly too narrow, by up to 1.8 eV.", "r²SCAN+U can choose the wrong magnetic order, or give one to a crystal that really has none."], "structure": {"cell": {"a": 8.487, "c": 4.268}, "sites": [["Ca", "1a", 0, 0, 0], ["Mg", "2f", 0, 0.5, 0], ["Mg", "4j", 0.254, 0.254, 0], ["Mg", "4m", 0.256, 0, 0.5], ["Mg", "4o", 0.2519, 0.5, 0.5], ["Ni", "1c", 0.5, 0.5, 0], ["O", "1b", 0, 0, 0.5], ["O", "1d", 0.5, 0.5, 0.5], ["O", "2e", 0, 0.5, 0.5], ["O", "4k", 0.2505, 0.2505, 0.5], ["O", "4l", 0.264, 0, 0], ["O", "4n", 0.2517, 0.5, 0]], "relaxed_in": "r²SCAN+U (U = 2.4 eV on Ni)", "starting_structure": "a calculated one from the Alexandria database"}, "values": {"refractive_index_at_long_wavelengths": 1.72, "electronic_permittivity": 2.95, "refractive_index_at_589_nm": 1.73, "refractive_index_at_589_nm_by_polarisation": {"across c": 1.73, "along c": 1.75}, "birefringence_at_long_wavelengths": 0.014, "birefringence_at_589_nm": 0.016, "abbe_number": 60, "onset_of_direct_absorption_at_1_per_μm_eV": 5.66, "onset_above_band_gap_eV": 0.13, "onset_of_direct_absorption_at_10_per_μm_eV": 5.7, "direct_absorption_at_589_nm_per_μm": 0, "efficiency_of_an_ideal_solar_cell_0.5_μm_thick_by_direct_absorption_percent": 0.0}, "ground_state": {"method": "r²SCAN+U", "program": "dft", "energy_above_hull_meV_per_atom": 38, "magnetic_order": "antiferromagnetic"}, "notes_on_the_results": {"notes": ["Every transition is moved up by 1.29 eV, which makes the least direct gap 5.55 eV, as in HSE06. The band gap in HSE06 is 5.53 eV, and without phonons nothing is absorbed between the two. The calculated cell, of 64 atoms, is nearly 32 copies of a smaller one, whose bands it folds together, so the least direct gap here may be an indirect gap of that smaller cell.", "The transition across r²SCAN+U's least direct gap is forbidden or nearly so: its Kane energy 2|p|²/m is under 0.01 eV. The first transition at that point whose mean Kane energy is 1 eV or more lies 2.72 eV higher.", "Some polarisation reaches 1 per μm at 5.58 eV, and at 6.15 eV all of them do, a spread of 0.57 eV. By axis, it is first reached at 6.15 eV across c and 5.58 eV along c. In between, the strongest absorption falls back to 0.84 per μm, at 5.63 eV.", "Up to 13 eV, the mean ε₂, smoothed by 0.1 eV, has peaks of 0.64 at 5.8 eV and 3.7 at 10.7 eV."]}, "run_times": {"this_property": ["HSE06 single point with band energies (64 atoms, 8 k-points, bands at 2 k-points, spin-polarised): 47 s on 32 vCPUs (AMD EPYC).", "r²SCAN+U single point with independent-particle optics (64 atoms, 72 k-points, 36-point k-mesh for the optics, 435 bands, k·p interpolation between the k-points, spin-polarised): 2.8 min on 16 vCPUs (AMD EPYC).", "r²SCAN+U single point with independent-particle optics (64 atoms, 72 k-points, 1 k-point for the optics, 116 empty bands, spin-polarised): 92 s on 16 vCPUs (Intel Xeon).", "Together these used 94 vCPU-minutes."]}}